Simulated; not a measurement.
{"formula": "WO3", "space_group": "P2_1/c", "property": "spin–orbit splittings at the band edges", "method": {"name": "r²SCAN with spin–orbit coupling", "program": "dft", "known_error": "In our tests on 11 semiconductors with no atom heavier than tellurium, r²SCAN's split-off energies were typically 5% under the measured ones (in Carrier and Wei, arXiv:cond-mat/0403409), while its gaps are usually too narrow, and its spin splittings have had only one test against measurement (Sakano et al., arXiv:1205.3005)."}, "notes": ["The bands, and so the gap, were made self-consistent with spin–orbit coupling, with no atom moved.", "The crystal has an inversion, which with time reversal keeps every level twofold, so no band's spins are split.", "The ground state's gap with the coupling is from another run, whose band edges were sought in another way.", "Coordinates of k are in the reciprocal axes of the conventional cell.", "The remaining notes are on the crystal's structure and ground state.", "The gap in r²SCAN is typically 20 to 30% too narrow, by our tests."], "structure": {"cell": {"a": 5.285, "b": 5.193, "c": 7.741, "beta": 91.37}, "sites": [["W", "4e", 0.2458, 0.2351, 0.2139], ["O", "4e", 0.0394, 0.5371, 0.2827], ["O", "4e", 0.2482, 0.1848, 0.4941], ["O", "4e", 0.4688, 0.5314, 0.7173]], "relaxed_in": "r²SCAN", "starting_structure": "a calculated one from the Materials Project"}, "values": {"r²SCAN_gap_without_the_coupling_eV": 2.22, "r²SCAN_gap_with_the_coupling_eV": 2.17, "valence_top_at": "Γ", "conduction_bottom_at": "near k = (0.06, 0, −0.05)", "valence_spin_splitting_meV": 0, "valence_spin_splitting_coefficient_α_eV_Å": 0, "conduction_spin_splitting_meV": 0, "conduction_spin_splitting_coefficient_α_eV_Å": 0}, "measured": ["Measured on WO3 (phase not stated): band gap 2.7 eV (indirect, approximate).", "Measured on WO3 (γ, monoclinic I): band gap 2.6 eV (298 K)."], "ground_state": {"method": "r²SCAN", "program": "dft", "energy_above_hull_meV_per_atom": 0, "magnetic_order": "none"}, "notes_on_the_results": {"notes": ["Without the coupling, the valence edge at Γ has three levels within 156 meV. With it, the second pair of levels there lies 53 meV lower than the first, and the third 155 meV lower. The closest fit to one threefold level has a split-off energy of under 1 meV. That doesn't count as a value, since unrelated levels can fit so small an energy by chance.", "Without the coupling, the conduction edge at Γ has three levels within 199 meV. With it, the second pair of levels there lies 10 meV higher than the first, and the third 231 meV higher. The closest fit to one threefold level has a split-off energy of 179 meV, with the reverse of the coupling's sign in p orbitals. That doesn't count as a value, since the fit misses one of the levels by 55 meV."]}, "run_times": {"this_property": ["r²SCAN+SOC single point with band energies (16 atoms, 48 k-points, with a search for the band edges): 2.8 min on 16 vCPUs (AMD EPYC)."]}}